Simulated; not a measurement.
{"material": "amorphous SiO₂/largely crystalline HfO₂ with an oxide layer of 75% Ac and 25% Pb", "family": "dipole layers between amorphous silica and largely crystalline hafnia", "design": {"dopant": "Pb", "codopant": "Ac", "share": 75}, "added_cations_1e14_per_cm2": {"Ac": 5.44, "Pb": 1.81}, "method": "Learned potentials made this structure. NEP89 quenched the two films, and PET-MAD relaxed them, and then, with every mass set to 25 u, melted the middle of the stack at 5000 K, held it at 3200 K for 4.5 ps, cooled it to 1400 K in 9 ps and then to 100 K, and relaxed it. r²SCAN at 500 eV (PAW, Γ point, dipole correction) then relaxed it for up to 12 steps, towards 0.12 eV/Å. Atoms tagged 0 stayed where the potentials put them, and those tagged 2 moved as one body. The undoped stacks' and crystalline oxides' values were calculated beforehand in the DFT code, with the same PAW files. A threshold shift is the vacuum step of a blank, which is the same stack with a layer of HfO₂, less this stack's.", "check_against_measurements": "This method missed its check: for six elements, differences between mean shifts were 0.32 V off, where 0.25 was allowed and predicting no change gives 0.44. That supports a large change's direction, and not its size. The other quantities are unchecked. No measured shift was compared for Ac. No measured shift was compared for Pb.", "limits": "There is no silicon channel, gate metal or fixed charge, and the layer was put at the interface by hand. The potentials have no explicit long-range electrostatics. PET-MAD's energies favour large dipoles more than r²SCAN's do, so it probably exaggerates differences between layers. The slab's free faces can set its gap. The melt's height is fixed by an assumed volume for each oxide, which the added thickness mostly repeats.", "note": "This is one small glass. Its step scatters from glass to glass by 0.6 to 1.2 V, depending on the layer, so only the mean of many is a prediction. A state's shares are as the DFT code divides it among the atoms, and another division would give other shares.", "zero_of_the_shifts": "The blank only adds HfO₂ to HfO₂, which should shift nothing, yet its vacuum step lies 0.26 ± 0.05 V from that of the stack with no layer, for an unknown cause. So the zero of these shifts is unsure by about that much, and those from the blank were mostly more negative than the measured ones.", "threshold_shift_of_all_cells_V": {"mean": -0.815, "standard_error": 0.072, "cells": 127, "mean_from_the_stack_with_no_layer": -0.549}, "r2SCAN": {"vacuum_step_hafnia_less_silica_eV": -1.38, "slab_gap_eV": 3.412, "highest_filled_state_shares": {"O": 0.94, "Si": 0.0, "Hf": 0.03, "Pb": 0.0, "Ac": 0.03}, "lowest_empty_state_shares": {"O": 0.41, "Si": 0.02, "Hf": 0.05, "Pb": 0.43, "Ac": 0.07}, "threshold_shift_V": 0.613, "largest_force_left_eV_per_angstrom": 0.113, "dopants": {"Ac": {"effective_coordination_number": 5.42, "oxygen_bond_angstrom": 2.513, "share_of_its_oxygens_on_Si": 0.36, "share_of_its_oxygens_on_Hf": 0.64}, "Pb": {"effective_coordination_number": 2.97, "oxygen_bond_angstrom": 2.304, "share_of_its_oxygens_on_Si": 1.0, "share_of_its_oxygens_on_Hf": 0.33}}, "Si_O_Si_bridges": 42, "oxygens_on_one_Si": 12, "O_O_bonds": 0}, "structure_from_the_learned_potentials": {"cell_angstrom": [10.5, 10.5, 30.0], "elements": "O Si Si O O Si Si O O Si O O O O O O Si Si O O O O O Si O O O O O Si O O Si Si Si O O O O O Si O Si O O Si O Si O O O O O O Si Si Si O Si O Si O O O O O Si Si Si O O O O O Hf O O O O O Hf O Hf O Hf O O O O Hf O O O O O Hf O Hf Hf O Hf O O Hf Hf O O O O Hf O O Hf O O Hf Hf O Hf Hf O Hf Hf O O O Hf O O O O Hf O Hf O O Hf Hf O O O O O O Pb O O O O Ac Ac O Pb Ac O Ac O O Ac O Ac O O", "tags": "1000100101101101111100110000111110100111001011001001100111001011001001112222122121212212112222211222212112121122122112121111112121122112221111111111111111111111111", "positions_angstrom": [[1.474, 2.36, 10.972], [0.858, 0.258, 6.738], [0.683, 7.931, 6.39], [0.767, 7.976, 8.021], [10.361, 0.591, 12.446], [5.648, 7.048, 6.645], [1.409, 3.101, 6.804], [4.039, 4.269, 15.948], [6.904, 7.275, 5.593], [1.214, 1.441, 12.295], [1.938, 6.382, 12.597], [8.52, 2.298, 8.266], [0.211, 4.453, 12.646], [5.129, 2.244, 11.905], [2.857, 6.079, 8.11], [1.236, 2.366, 13.638], [5.646, 4.099, 16.285], [0.39, 3.716, 14.103], [7.959, 7.922, 11.273], [2.024, 9.097, 10.299], [10.346, 3.455, 6.545], [1.143, 9.414, 5.856], [2.386, 0.33, 12.325], [8.32, 9.299, 10.461], [4.306, 6.373, 5.989], [8.108, 4.556, 7.044], [7.948, 8.412, 7.677], [8.141, 2.042, 5.793], [6.899, 9.397, 9.664], [7.546, 2.52, 9.57], [7.587, 5.562, 12.033], [1.288, 5.444, 10.225], [3.476, 6.904, 12.198], [8.178, 8.204, 6.057], [4.952, 1.334, 10.589], [1.36, 10.481, 8.261], [1.685, 6.778, 5.863], [3.65, 1.644, 9.632], [4.54, 10.26, 10.911], [4.473, 7.031, 17.797], [8.206, 0.493, 6.346], [6.148, 6.028, 7.793], [8.864, 0.19, 12.963], [6.993, 0.261, 7.441], [1.896, 9.514, 18.871], [3.102, 9.706, 11.398], [1.627, 2.932, 8.39], [8.802, 3.104, 6.869], [9.841, 9.313, 9.808], [5.395, 8.51, 7.374], [6.852, 3.969, 9.295], [8.305, 2.648, 10.971], [3.643, 6.607, 10.6], [9.749, 0.4, 6.861], [2.838, 5.842, 6.516], [2.492, 2.735, 9.734], [8.448, 6.394, 10.972], [4.567, 6.193, 13.125], [6.639, 9.308, 8.11], [1.596, 1.596, 6.17], [0.735, 5.673, 11.726], [2.412, 4.269, 6.231], [3.459, 8.5, 12.428], [6.294, 1.477, 9.688], [9.667, 7.594, 5.867], [8.064, 9.692, 5.352], [2.813, 5.59, 9.646], [0.899, 9.18, 9.112], [7.376, 5.182, 8.362], [8.342, 6.029, 9.395], [8.882, 9.355, 13.849], [3.364, 4.103, 9.935], [4.827, 6.483, 22.837], [4.497, 8.232, 24.648], [3.348, 9.983, 24.222], [7.305, 4.733, 24.602], [0.966, 4.608, 20.892], [9.75, 8.236, 24.645], [7.348, 9.986, 22.642], [0.204, 4.748, 17.477], [0.684, 1.233, 23.116], [6.304, 8.356, 21.005], [5.941, 4.732, 23.124], [9.932, 7.937, 17.055], [3.351, 2.983, 24.22], [2.053, 4.738, 24.598], [0.714, 2.699, 19.023], [7.354, 6.477, 22.64], [6.571, 5.082, 15.4], [7.566, 10.211, 20.534], [4.824, 2.983, 22.829], [4.823, 9.986, 22.837], [10.075, 6.487, 22.832], [2.052, 1.233, 24.588], [9.749, 4.738, 24.648], [2.802, 8.257, 17.279], [6.89, 8.001, 16.191], [8.604, 6.483, 24.225], [5.939, 1.235, 23.127], [9.747, 1.229, 24.644], [8.602, 2.984, 24.23], [9.1, 6.663, 14.625], [2.099, 2.987, 22.636], [2.059, 2.702, 20.465], [1.337, 0.711, 17.911], [7.354, 2.984, 22.644], [2.326, 7.264, 15.725], [10.075, 2.987, 22.84], [3.175, 1.392, 19.344], [6.052, 8.345, 17.856], [10.068, 9.983, 22.827], [7.308, 8.233, 24.594], [7.941, 6.753, 20.583], [2.099, 9.98, 22.635], [2.103, 6.483, 22.636], [7.415, 3.04, 20.55], [4.872, 5.573, 19.269], [4.493, 1.238, 24.648], [1.9, 6.408, 20.385], [3.351, 6.482, 24.223], [5.635, 4.176, 17.924], [10.445, 8.507, 18.899], [9.953, 4.291, 19.344], [6.808, 6.651, 18.914], [1.175, 1.151, 21.104], [8.549, 1.407, 20.644], [0.69, 4.737, 23.121], [1.713, 9.908, 16.391], [2.056, 8.235, 24.592], [9.621, 6.39, 19.358], [5.86, 4.619, 20.812], [8.602, 9.982, 24.224], [7.305, 1.237, 24.603], [2.094, 4.205, 17.042], [3.765, 6.948, 20.374], [4.495, 4.729, 24.643], [0.688, 8.237, 23.117], [5.937, 8.234, 23.124], [8.263, 3.416, 18.698], [5.963, 1.292, 20.783], [1.624, 7.089, 18.522], [4.431, 9.623, 17.623], [8.572, 4.706, 20.902], [6.804, 10.113, 18.646], [8.495, 1.801, 16.001], [3.029, 4.571, 18.999], [8.084, 10.439, 11.57], [10.08, 10.447, 18.285], [9.477, 3.512, 14.843], [7.09, 3.324, 12.773], [3.349, 9.615, 20.655], [2.165, 2.314, 16.852], [3.51, 4.156, 13.77], [8.637, 5.923, 16.764], [1.026, 8.119, 20.934], [5.185, 1.388, 18.091], [8.828, 8.61, 20.246], [8.122, 1.358, 13.797], [7.089, 7.415, 13.834], [9.979, 6.618, 11.482], [0.419, 8.276, 14.852], [6.178, 2.547, 15.999], [1.492, 4.51, 15.006]]}, "structure_after_r2SCAN": {"cell_angstrom": [10.5, 10.5, 30.0], "elements": "O Si Si O O Si Si O O Si O O O O O O Si Si O O O O O Si O O O O O Si O O Si Si Si O O O O O Si O Si O O Si O Si O O O O O O Si Si Si O Si O Si O O O O O Si Si Si O O O O O Hf O O O O O Hf O Hf O Hf O O O O Hf O O O O O Hf O Hf Hf O Hf O O Hf Hf O O O O Hf O O Hf O O Hf Hf O Hf Hf O Hf Hf O O O Hf O O O O Hf O Hf O O Hf Hf O O O O O O Pb O O O O Ac Ac O Pb Ac O Ac O O Ac O Ac O O", "tags": "1000100101101101111100110000111110100111001011001001100111001011001001112222122121212212112222211222212112121122122112121111112121122112221111111111111111111111111", "positions_angstrom": [[1.739, 2.481, 10.988], [0.858, 0.258, 6.738], [0.683, 7.931, 6.39], [0.767, 7.976, 8.021], [10.486, 0.655, 11.961], [5.648, 7.048, 6.645], [1.409, 3.101, 6.804], [4.512, 4.259, 15.842], [6.904, 7.275, 5.593], [1.362, 1.439, 12.168], [2.075, 6.388, 12.57], [8.52, 2.298, 8.266], [0.472, 4.388, 12.723], [5.178, 2.164, 11.863], [2.857, 6.079, 8.11], [1.263, 2.151, 13.627], [6.143, 4.086, 16.041], [0.701, 3.606, 14.139], [8.105, 7.836, 11.2], [2.043, 9.056, 10.275], [10.346, 3.455, 6.545], [1.143, 9.414, 5.856], [2.504, 0.3, 12.255], [8.353, 9.258, 10.447], [4.306, 6.373, 5.989], [8.108, 4.556, 7.044], [7.948, 8.412, 7.677], [8.141, 2.042, 5.793], [6.922, 9.364, 9.668], [7.567, 2.526, 9.569], [7.773, 5.477, 11.996], [1.491, 5.283, 10.28], [3.62, 6.889, 12.16], [8.178, 8.204, 6.057], [5.005, 1.288, 10.528], [1.36, 10.481, 8.261], [1.685, 6.778, 5.863], [3.726, 1.597, 9.526], [4.597, 10.199, 10.788], [5.132, 6.85, 17.612], [8.206, 0.493, 6.346], [6.148, 6.028, 7.793], [9.167, 0.202, 12.804], [6.993, 0.261, 7.441], [2.663, 9.307, 18.687], [3.175, 9.661, 11.321], [1.627, 2.932, 8.39], [8.802, 3.104, 6.869], [9.858, 9.313, 9.776], [5.395, 8.51, 7.374], [6.852, 3.969, 9.295], [8.379, 2.611, 10.927], [3.766, 6.595, 10.554], [9.749, 0.4, 6.861], [2.838, 5.842, 6.516], [2.636, 2.754, 9.646], [8.587, 6.304, 10.905], [4.741, 6.169, 13.026], [6.639, 9.308, 8.11], [1.596, 1.596, 6.17], [0.895, 5.594, 11.746], [2.412, 4.269, 6.231], [3.537, 8.483, 12.379], [6.347, 1.453, 9.642], [9.667, 7.594, 5.867], [8.064, 9.692, 5.352], [2.955, 5.553, 9.622], [0.899, 9.18, 9.112], [7.376, 5.182, 8.362], [8.412, 5.996, 9.327], [9.377, 9.407, 13.72], [3.591, 4.078, 9.727], [5.605, 6.286, 22.613], [5.275, 8.035, 24.424], [4.126, 9.786, 23.998], [8.084, 4.536, 24.377], [1.695, 4.391, 20.682], [10.528, 8.039, 24.421], [8.126, 9.789, 22.418], [0.875, 4.59, 17.365], [1.462, 1.036, 22.891], [6.961, 8.192, 20.782], [6.719, 4.535, 22.899], [10.654, 7.76, 16.91], [4.129, 2.785, 23.995], [2.831, 4.541, 24.374], [1.619, 2.581, 18.659], [8.132, 6.28, 22.416], [7.012, 5.113, 15.164], [8.274, 10.05, 20.286], [5.602, 2.786, 22.605], [5.601, 9.789, 22.613], [10.853, 6.289, 22.608], [2.83, 1.036, 24.364], [10.527, 4.541, 24.424], [3.457, 8.046, 16.986], [7.647, 7.898, 16.131], [9.382, 6.286, 24.001], [6.717, 1.038, 22.902], [10.525, 1.032, 24.419], [9.38, 2.787, 24.006], [9.642, 6.631, 14.427], [2.877, 2.79, 22.411], [2.856, 2.518, 20.272], [2.012, 0.458, 17.797], [8.132, 2.786, 22.42], [2.951, 7.182, 15.396], [10.853, 2.79, 22.616], [4.035, 1.193, 19.302], [6.688, 8.198, 17.706], [10.847, 9.786, 22.603], [8.086, 8.036, 24.37], [8.645, 6.524, 20.355], [2.877, 9.783, 22.41], [2.881, 6.286, 22.411], [8.094, 2.805, 20.305], [5.595, 5.387, 19.057], [5.271, 1.04, 24.423], [2.642, 6.199, 20.161], [4.129, 6.285, 23.999], [6.303, 4.015, 17.661], [11.161, 8.273, 18.74], [10.648, 4.069, 19.161], [7.481, 6.45, 18.715], [1.832, 1.034, 20.838], [9.293, 1.229, 20.348], [1.468, 4.54, 22.896], [2.304, 9.768, 16.227], [2.834, 8.038, 24.368], [10.32, 6.167, 19.192], [6.582, 4.438, 20.604], [9.38, 9.785, 24.0], [8.083, 1.04, 24.378], [2.71, 3.852, 17.032], [4.507, 6.731, 20.177], [5.273, 4.532, 24.418], [1.466, 8.04, 22.893], [6.715, 8.037, 22.899], [8.971, 3.215, 18.454], [6.758, 1.083, 20.742], [2.348, 6.878, 18.318], [5.104, 9.378, 17.104], [9.267, 4.47, 20.69], [7.288, 9.99, 18.51], [8.93, 1.706, 15.91], [3.744, 4.363, 18.858], [8.118, 10.336, 11.619], [10.766, 10.236, 18.221], [9.85, 3.529, 15.014], [7.202, 3.242, 12.796], [4.26, 9.408, 20.43], [3.205, 1.968, 16.746], [3.815, 4.143, 13.67], [9.278, 5.778, 16.565], [1.742, 7.888, 20.731], [5.564, 1.208, 17.457], [9.49, 8.394, 20.025], [8.565, 1.406, 13.698], [7.542, 7.371, 13.776], [10.132, 6.481, 11.365], [0.952, 8.272, 14.632], [6.618, 2.563, 15.553], [1.941, 4.208, 15.002]]}, "run_times": ["melt and quench of 2 cells with the learned potential PET-MAD, 64 runs (163 atoms): 2,033 to 6,212 s each on 4 vCPUs (AMD EPYC, Intel Xeon).", "r²SCAN relaxation, 128 runs (163 atoms): 341 to 1,994 s each on 16 vCPUs (AMD EPYC, Intel Xeon).", "HSE06 single point, 4 runs (163 atoms): 802 to 1,280 s each on 16 vCPUs (AMD EPYC, Intel Xeon)."]}